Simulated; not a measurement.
{"series": "Ions by the loss of O from MO3F, in the gas", "what_changes": "the central atom, M", "about": "These values are gathered from the members' own records, and the series may have further members that aren't given here. A pair of members is compared in the methods that have both. The methods disagree on it if two put it in opposite orders, each by more than any stated margin, and it's otherwise too close to tell if one is within that margin. Signs are counted likewise. A percentage is null where the mean size is within the margin. Agreement between methods doesn't show that they're right.", "quantities": [{"quantity": "the threshold at 0 K of dissociative attachment, with the electron on what is lost, in eV", "methods_and_checks": ["A threshold is the least energy that an electron has to bring for the parts at rest, with no barrier or resonance calculated, and a negative one means that the step gives out energy. Single points in PySCF, in a triple-zeta basis with diffuse functions (quadruple zeta for CCSD(T)), on ωB97X-D3(BJ) structures, with a shared spin–orbit shift and, unless the value is vertical, zero-point energy. A member may never have been made. Each ion has the lowest form that any start reached. Other isomers weren't searched for, and may lie lower. Thresholds of attachment aren't checked against measurements."], "members": [{"member": "e⁻ + ReO3F → ReO2F + O⁻", "ωB97M-V": 4.18, "PBE0-D3(BJ)": 4.56, "r²SCAN-D4": 4.91, "B2GP-PLYP-D3(BJ)": 4.74, "CCSD(T)": 4.47}, {"member": "e⁻ + RuO3F → RuO2F + O⁻", "note": "ωB97M-V is 0.43 eV from CCSD(T) for this value, so the main value is unsure.", "ωB97M-V": 1.39, "PBE0-D3(BJ)": 1.83, "r²SCAN-D4": 2.37, "B2GP-PLYP-D3(BJ)": 1.67, "CCSD(T)": 1.82}, {"member": "e⁻ + OsO3F → OsO2F + O⁻", "ωB97M-V": 2.07, "PBE0-D3(BJ)": 2.46, "r²SCAN-D4": 2.83, "B2GP-PLYP-D3(BJ)": 2.45, "CCSD(T)": 2.38}, {"member": "e⁻ + ClO3F → ClO2F + O⁻", "ωB97M-V": 0.66, "PBE0-D3(BJ)": 0.87, "r²SCAN-D4": 0.84, "B2GP-PLYP-D3(BJ)": 0.61, "CCSD(T)": 0.72}], "agreement": {"margin": 0.05, "all methods": {"on_each_member's_sign": {"agree": 4, "disagree": 0}, "on_each_pair's_order": {"agree": 6, "disagree": 0}}, "PBE0-D3(BJ) against ωB97M-V": {"on_each_member's_sign": {"agree": 4, "disagree": 0}, "on_each_pair's_order": {"agree": 6, "disagree": 0}, "mean_difference": 0.355, "mean_absolute_difference_as_percent_of_the_mean_size": 17.1, "mean_absolute_difference_in_changes_between_members_as_percent_of_their_mean_size": 6.2}, "r²SCAN-D4 against ωB97M-V": {"on_each_member's_sign": {"agree": 4, "disagree": 0}, "on_each_pair's_order": {"agree": 6, "disagree": 0}, "mean_difference": 0.663, "mean_absolute_difference_as_percent_of_the_mean_size": 31.9, "mean_absolute_difference_in_changes_between_members_as_percent_of_their_mean_size": 21.6}, "B2GP-PLYP-D3(BJ) against ωB97M-V": {"on_each_member's_sign": {"agree": 4, "disagree": 0}, "on_each_pair's_order": {"agree": 6, "disagree": 0}, "mean_difference": 0.293, "mean_absolute_difference_as_percent_of_the_mean_size": 15.3, "mean_absolute_difference_in_changes_between_members_as_percent_of_their_mean_size": 17.2}, "CCSD(T) against ωB97M-V": {"on_each_member's_sign": {"agree": 4, "disagree": 0}, "on_each_pair's_order": {"agree": 6, "disagree": 0}, "mean_difference": 0.273, "mean_absolute_difference_as_percent_of_the_mean_size": 13.1, "mean_absolute_difference_in_changes_between_members_as_percent_of_their_mean_size": 10.1}}}, {"quantity": "the threshold at 0 K of dissociative ionisation, in eV", "methods_and_checks": ["A threshold is the least energy that an electron has to bring for the parts at rest, with no barrier or resonance calculated, and a negative one means that the step gives out energy. Single points in PySCF, in a triple-zeta basis with diffuse functions (quadruple zeta for CCSD(T)), on ωB97X-D3(BJ) structures, with a shared spin–orbit shift and, unless the value is vertical, zero-point energy. A member may never have been made. Each ion has the lowest form that any start reached. Other isomers weren't searched for, and may lie lower. The check that follows covers only the members that are marked as within it. On 16 measured thresholds of dissociative ionisation (of halomethanes, three hydrides and three carbonyls), ωB97M-V is off by a mean of 0.25 eV (2.1%), which passes the limit of 3% that was set beforehand, as do its trends."], "members": [{"member": "e⁻ + ReO3F → ReO2F⁺ + O + 2 e⁻", "ωB97M-V": 15.95, "PBE0-D3(BJ)": 16.02, "r²SCAN-D4": 16.32, "B2GP-PLYP-D3(BJ)": 16.31, "CCSD(T)": 16.04}, {"member": "e⁻ + RuO3F → RuO2F⁺ + O + 2 e⁻", "note": "ωB97M-V is 0.41 eV from CCSD(T) for this value, so the main value is unsure. CCSD(T) is unsure, since its triples move it by 0.81 eV for this value. Its own record has more doubts.", "ωB97M-V": 13.84, "PBE0-D3(BJ)": 14.0, "r²SCAN-D4": 14.44, "B2GP-PLYP-D3(BJ)": 15.05, "CCSD(T)": 14.25}, {"member": "e⁻ + OsO3F → OsO2F⁺ + O + 2 e⁻", "ωB97M-V": 13.85, "PBE0-D3(BJ)": 14.11, "r²SCAN-D4": 14.47, "B2GP-PLYP-D3(BJ)": 13.84, "CCSD(T)": 13.88}, {"member": "e⁻ + ClO3F → ClO2F⁺ (as loosely held pieces) + O + 2 e⁻", "note": "ClO2F⁺ has 1 stretched or broken Cl–F bond (2.75 Å). Without the long bond, its pieces are ClO2 (Hirshfeld charge +0.94) and F (Hirshfeld charge +0.06). So this value isn't comparable with an intact ion's.", "ωB97M-V": 14.66, "PBE0-D3(BJ)": 14.83, "r²SCAN-D4": 14.96, "B2GP-PLYP-D3(BJ)": 14.3, "CCSD(T)": 14.45}], "agreement": {"margin": 0.05, "all methods": {"on_each_member's_sign": {"agree": 4, "disagree": 0}, "on_each_pair's_order": {"agree": 4, "disagree": 2}}, "PBE0-D3(BJ) against ωB97M-V": {"on_each_member's_sign": {"agree": 4, "disagree": 0}, "on_each_pair's_order": {"agree": 5, "disagree": 0, "too_close_to_tell": 1}, "mean_difference": 0.165, "mean_absolute_difference_as_percent_of_the_mean_size": 1.1, "mean_absolute_difference_in_changes_between_members_as_percent_of_their_mean_size": 8.1}, "r²SCAN-D4 against ωB97M-V": {"on_each_member's_sign": {"agree": 4, "disagree": 0}, "on_each_pair's_order": {"agree": 5, "disagree": 0, "too_close_to_tell": 1}, "mean_difference": 0.473, "mean_absolute_difference_as_percent_of_the_mean_size": 3.2, "mean_absolute_difference_in_changes_between_members_as_percent_of_their_mean_size": 16.7}, "B2GP-PLYP-D3(BJ) against ωB97M-V": {"on_each_member's_sign": {"agree": 4, "disagree": 0}, "on_each_pair's_order": {"agree": 4, "disagree": 1, "too_close_to_tell": 1}, "mean_difference": 0.3, "mean_absolute_difference_as_percent_of_the_mean_size": 3.3, "mean_absolute_difference_in_changes_between_members_as_percent_of_their_mean_size": 71.1}, "CCSD(T) against ωB97M-V": {"on_each_member's_sign": {"agree": 4, "disagree": 0}, "on_each_pair's_order": {"agree": 5, "disagree": 0, "too_close_to_tell": 1}, "mean_difference": 0.08, "mean_absolute_difference_as_percent_of_the_mean_size": 1.3, "mean_absolute_difference_in_changes_between_members_as_percent_of_their_mean_size": 26.9}}}, {"quantity": "the threshold at 0 K of dissociative attachment, with the electron on what remains, in eV", "methods_and_checks": ["A threshold is the least energy that an electron has to bring for the parts at rest, with no barrier or resonance calculated, and a negative one means that the step gives out energy. Single points in PySCF, in a triple-zeta basis with diffuse functions (quadruple zeta for CCSD(T)), on ωB97X-D3(BJ) structures, with a shared spin–orbit shift and, unless the value is vertical, zero-point energy. A member may never have been made. Each ion has the lowest form that any start reached. Other isomers weren't searched for, and may lie lower. Thresholds of attachment aren't checked against measurements."], "members": [{"member": "e⁻ + ReO3F → ReO2F⁻ + O", "note": "CCSD(T) is unsure, since its triples move it by 0.71 eV for this value.", "ωB97M-V": 3.41, "PBE0-D3(BJ)": 3.74, "r²SCAN-D4": 4.28, "B2GP-PLYP-D3(BJ)": 4.08, "CCSD(T)": 3.74}, {"member": "e⁻ + RuO3F → RuO2F⁻ + O", "note": "ωB97M-V is 0.50 eV from CCSD(T) for this value, so the main value is unsure. CCSD(T) is unsure, since its triples move it by 0.84 eV for this value.", "ωB97M-V": -0.35, "PBE0-D3(BJ)": 0.2, "r²SCAN-D4": 1.1, "B2GP-PLYP-D3(BJ)": 0.14, "CCSD(T)": 0.15}, {"member": "e⁻ + OsO3F → OsO2F⁻ + O", "note": "CCSD(T) is unsure, since its triples move it by 0.68 eV for this value.", "ωB97M-V": 0.9, "PBE0-D3(BJ)": 1.35, "r²SCAN-D4": 2.03, "B2GP-PLYP-D3(BJ)": 1.37, "CCSD(T)": 1.18}, {"member": "e⁻ + ClO3F → ClO2F⁻ (much stretched) + O", "note": "ClO2F⁻ has 1 stretched or broken Cl–F bond (2.32 Å). Without the long bond, its pieces are ClO2 (Hirshfeld charge -0.31) and F (Hirshfeld charge -0.69).", "ωB97M-V": -0.18, "PBE0-D3(BJ)": -0.1, "r²SCAN-D4": -0.05, "B2GP-PLYP-D3(BJ)": -0.43, "CCSD(T)": -0.15}], "agreement": {"margin": 0.05, "all methods": {"on_each_member's_sign": {"agree": 2, "disagree": 1, "too_close_to_tell": 1}, "on_each_pair's_order": {"agree": 5, "disagree": 1}}, "PBE0-D3(BJ) against ωB97M-V": {"on_each_member's_sign": {"agree": 3, "disagree": 1}, "on_each_pair's_order": {"agree": 5, "disagree": 1}, "mean_difference": 0.353, "mean_absolute_difference_as_percent_of_the_mean_size": 29.1, "mean_absolute_difference_in_changes_between_members_as_percent_of_their_mean_size": 12.4}, "r²SCAN-D4 against ωB97M-V": {"on_each_member's_sign": {"agree": 2, "disagree": 1, "too_close_to_tell": 1}, "on_each_pair's_order": {"agree": 5, "disagree": 1}, "mean_difference": 0.895, "mean_absolute_difference_as_percent_of_the_mean_size": 74.0, "mean_absolute_difference_in_changes_between_members_as_percent_of_their_mean_size": 34.1}, "B2GP-PLYP-D3(BJ) against ωB97M-V": {"on_each_member's_sign": {"agree": 3, "disagree": 1}, "on_each_pair's_order": {"agree": 5, "disagree": 1}, "mean_difference": 0.345, "mean_absolute_difference_as_percent_of_the_mean_size": 38.8, "mean_absolute_difference_in_changes_between_members_as_percent_of_their_mean_size": 22.5}, "CCSD(T) against ωB97M-V": {"on_each_member's_sign": {"agree": 3, "disagree": 1}, "on_each_pair's_order": {"agree": 5, "disagree": 1}, "mean_difference": 0.285, "mean_absolute_difference_as_percent_of_the_mean_size": 23.6, "mean_absolute_difference_in_changes_between_members_as_percent_of_their_mean_size": 11.8}}}]}